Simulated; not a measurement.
{"formula": "BaZnMn2F8", "space_group": "P2/m", "property": "refractive index and optical absorption", "method": {"name": "r²SCAN+U by independent particles, moved to HSE06's gap, without excitons, local fields, phonons or spin–orbit coupling", "program": "dft", "known_error": "We have no test on magnets, and in our tests on 54 other crystals with direct gaps over 1.2 eV, it missed the refractive index measured below the gap by 3% on average."}, "notes": ["In a magnet one shift for all transitions is crude, and those within an ion's own shell, which colour many such crystals, are missing.", "The onsets share the error of HSE06's gap. We have no test on such salts of divalent manganese, and in our tests on ten ionic halides without moments, to which it gave 4 to 6 eV, HSE06 was 1.1 to 2.6 eV narrower than the measured band gap.", "The remaining notes are on the crystal's structure and ground state.", "In our tests on five chlorides and bromides, the gap in r²SCAN with a U was up to 1.5 eV too narrow. We have tested no fluoride, whose gap may be several eV too narrow.", "r²SCAN+U can choose the wrong magnetic order, or give one to a crystal that really has none."], "values": {"refractive_index_at_long_wavelengths": 1.51, "electronic_permittivity": 2.29, "refractive_index_at_589_nm": 1.52, "refractive_index_at_589_nm_by_polarisation": {"at 32° from a": 1.51, "at 34° from c": 1.52, "along b": 1.54}, "birefringence_at_long_wavelengths": 0.027, "birefringence_at_589_nm": 0.029, "abbe_number": 72, "onset_of_direct_absorption_at_1_per_μm_eV": 5.98, "onset_above_band_gap_eV": 1.24, "onset_of_direct_absorption_at_10_per_μm_eV": 7.66, "direct_absorption_at_589_nm_per_μm": 0, "efficiency_of_an_ideal_solar_cell_0.5_μm_thick_by_direct_absorption_percent": 0.0}, "structure": {"cell": {"a": 4.843, "b": 7.019, "c": 5.118, "beta": 92.03}, "sites": [["Ba", "1a", 0, 0, 0], ["Zn", "1b", 0, 0.5, 0], ["Mn", "2l", 0.5, 0.2702, 0.5], ["F", "2m", 0.4235, 0, 0.722], ["F", "2n", 0.3256, 0.5, 0.7278], ["F", "4o", 0.1665, 0.2987, 0.238]], "relaxed_in": "r²SCAN+U (U = 1.7 eV on Mn)", "starting_structure": "a calculated one from the Alexandria database"}, "ground_state": {"method": "r²SCAN+U", "program": "dft", "energy_above_hull_meV_per_atom": 101, "magnetic_order": "antiferromagnetic"}, "notes_on_the_results": {"notes": ["Every transition is moved up by 1.17 eV, which makes the least direct gap 4.94 eV, as in HSE06. The band gap in HSE06 is 4.74 eV, and without phonons nothing is absorbed between the two.", "The transition across r²SCAN+U's least direct gap, at Γ, is forbidden or nearly so: its Kane energy 2|p|²/m is under 0.01 eV. The first transition at that point whose mean Kane energy is 1 eV or more lies 2.38 eV higher.", "Direct absorption that is under 1 per μm, but can still matter in a thick piece, begins at the least direct gap of 4.94 eV.", "Some polarisation reaches 1 per μm at 5.67 eV, and at 6.37 eV all of them do, a spread of 0.70 eV. The first polarisation lies at 43° from a and the last at 31° from a, 74° apart.", "Up to 12 eV, the mean ε₂, smoothed by 0.1 eV, has a peak of 1.7 at 9.9 eV."]}, "run_times": {"this_property": ["HSE06 single point with band energies (12 atoms, 45 k-points, bands at 7 k-points, spin-polarised): 39 s on 16 vCPUs (AMD EPYC).", "r²SCAN+U single point with independent-particle optics (12 atoms, 240 k-points, 120-point k-mesh for the optics, 107 bands, k·p interpolation between the k-points, spin-polarised): 64 s on 16 vCPUs (AMD EPYC).", "r²SCAN+U single point with independent-particle optics (12 atoms, 240 k-points, 1 k-point for the optics, 37 empty bands, spin-polarised): 47 s on 16 vCPUs (AMD EPYC).", "Together these used 40 vCPU-minutes."]}}